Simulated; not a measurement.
{"step": "Al(acac)I* → AlI* + acac*", "abbreviations": {"acac": "acetylacetonate, C5H7O2"}, "face": "RhAl(110)", "about": "Part of a network of reactions for the thermal atomic layer deposition of RhAl on itself. The slab was cut from the crystal at rev-vdW-DF2's lattice (a = 2.990 Å), and is 6.4 Å thick, with its lowest 50% of atoms held and Al and Rh outermost. In rev-vdW-DF2 it had the lowest surface energy of 8 endings of 5 low-index faces that aren't polar, each in its smallest cell, at chemical potentials midway between those of the film's equilibria with its two neighbouring solids. In rev-vdW-DF2's tests of this slab with Cl, CO and an adatom, a finer k-mesh than the energies' moved an energy of adsorption by up to 0.04 eV (2.3%), a wider cell (where the site was the same) by 0.009 eV (0.5%), and more held layers by 0.06 eV (3.7%), where the percentages are of those energies' mean size.", "method": "Plane-wave PAW DFT in our DFT code. rev-vdW-DF2 made the structures and vibrations, from starts that learned potentials proposed, and r²SCAN+rVV10, optB88-vdW and RPBE are single points on those structures. optB88-vdW is close kin to rev-vdW-DF2, so their agreement shows little, and RPBE has no dispersion, so it binds large fragments too weakly. A star marks what is adsorbed. Each fragment is alone in its cell on a clean face, where a film that grows is crowded and rough. Energies are electronic, with no zero-point energy unless they say so. The slab is Al32Rh32, with its lowest 32 atoms held, in a cell of 1.01 nm² by 25 Å, with a dipole correction. Its k-mesh is 2×2 shifted for structures and 3×3 for energies, which are extrapolated from a Gaussian smearing of 0.2 eV. Each energy had a search for lower electronic states. rev-vdW-DF2's also tested for a magnet, and the other methods have spin only where it found one. Wavenumbers are with the slab held still, so by the reduced mass the stretch of a bond to one of its atoms is too low, by up to about half where that atom is much the lighter. Reactants and products are each at their lowest found, and apart, from runs that aren't among those timed here. Atoms count as bonded within 1.22 times the sum of their covalent radii plus 0.1 Å, and hollows of different stacking aren't told apart.", "search": "The learned potential PET-MAD began 64 scans, and refined the lowest, which it also tried at 24 other places. Another learned potential climbed from 32 copies of the lowest tops. DFT tried 3 of the lowest paths, and a lower one may exist. Moves between sites and conformers are taken to be faster than the step. One calculator jumped between all these structures, which is the likely cause of any warning on its trajectory's energy.", "known_errors": ["Against 15 barriers of small molecules on Ru, Rh, Ir and NiAl, derived from measurements (three are those of functionals that match molecular beams, one of them RPBE), the mean absolute error was 0.41 eV (46% of the mean size) in rev-vdW-DF2, 0.50 (55%) in r²SCAN+rVV10, 0.35 (39%) in optB88-vdW and 0.16 (18%) in RPBE. On average rev-vdW-DF2 put the 7 from the gas 0.56 eV (77%) too low, the 5 splittings on the surface 0.29 eV (31%) too low and the 3 recombinations 0.28 eV (22%) too high. In rev-vdW-DF2, 29 differences between them of over 0.2 eV (0.87 on average) were 58% off, and 86% had the right sign. So rev-vdW-DF2 missed our pass mark (0.2 eV and 25%, with differences under 50% off and 85% right in sign). RPBE met it. Trends between faces are barely tested. No measured case had a halogen, a precursor or a large ligand, or was on Mo or a silicide.", "In all 26 whole reactions that were checked against tabulated enthalpies (of metal halides, carbonyls and RuO₄), all four methods put the way from the gaseous precursor to the film too far uphill, by a mean 1.6 to 1.9 eV a molecule (47% to 57% of the mean size). Their spread doesn't show this error, and how it's shared among the steps is unknown.", "A random 162 steps were searched again on PET-MAD alone, about three times as hard and from another seed. In rev-vdW-DF2 its top was over 0.1 eV lower (about 14% of a typical barrier) in 24, and that much higher in 11. Only 10 of the lower ones were converged saddles that lead to the products, and those were at most 0.5 eV lower.", "As a test of the program alone, VASP made r²SCAN+rVV10 single points on the same structures for 1099 steps of smaller fragments without spin. Its barriers differed from our DFT code's by a mean 0.004 eV (0.6% of their mean size), and by at most 0.03."], "outcome": "The top is a saddle that was converged on DFT's forces, with a negative curvature along its mode. DFT relaxations from its two sides gave the structures before and after it. Those could stop at 0.05 eV/Å, so either may be a shelf and no true minimum.", "top_above_the_reactants_eV": {"r²SCAN+rVV10": 1.93, "optB88-vdW": 1.63, "RPBE": 1.81}, "reaction_energy_eV": {"rev-vdW-DF2": 1.09, "r²SCAN+rVV10": 1.14, "optB88-vdW": 1.22, "RPBE": 1.57, "range": "0.48 eV, 38% of their mean size (0.13 eV without RPBE)", "signs": "agree"}, "rates": {"about": "By transition-state theory, at kT/h over the highest in free energy of the top and the two sides, with no tunnelling, diffusion or count of equivalent paths. Where two fragments meet, a constant is per site, and is to be multiplied by both coverages. The adsorbate's atoms vibrate harmonically on a rigid slab, with imaginary modes and those under 50 cm⁻¹ raised to that, which understates the entropy of what is loosely bound.", "°C": [200, 300, 400], "forward": {"rev-vdW-DF2_zero_point_change_to_the_top_eV": -0.06, "rev-vdW-DF2_prefactor_over_the_top_at_300_°C_per_s": "8.2e+12", "log10_rate_constant_per_s": {"rev-vdW-DF2": [-4.7, -1.6, 0.6], "r²SCAN+rVV10": [-7.1, -3.6, -1.1], "optB88-vdW": [-3.9, -0.9, 1.2], "RPBE": [-5.8, -2.4, -0.1], "range": [3.2, 2.7, 2.3], "range_without_RPBE": [3.2, 2.7, 2.3]}}, "backward": {"rev-vdW-DF2_zero_point_change_to_the_top_eV": -0.02, "rev-vdW-DF2_prefactor_over_the_top_at_300_°C_per_s": "2.6e+14", "log10_rate_constant_per_s": {"rev-vdW-DF2": [7.9, 9.1, 10.0], "r²SCAN+rVV10": [6.1, 7.6, 8.7], "optB88-vdW": [10.1, 10.9, 11.5], "RPBE": [12.0, 12.4, 12.8], "range": [5.9, 4.8, 4.1], "range_without_RPBE": [4.0, 3.3, 2.8]}}}, "in_rev-vdW-DF2": {"apart": {"Al(acac)I*": "Al to 1 Rh; I to 1 Rh", "AlI*": "Al to 2 Al and 2 Rh", "acac*": "O to 1 Al; C to 1 Rh (×2); O to 1 Al and 1 Rh"}, "along_the_path": {"before": {"eV_against_the_top_on_the_structures_mesh": -1.67, "parting_Al1–O7_Å": 1.83, "bonded": "Al to 1 Rh; I to 1 Rh"}, "top": {"eV_against_the_top_on_the_structures_mesh": 0.0, "parting_Al1–O7_Å": 2.41, "bonded": "Al to 2 Al and 2 Rh; O to 1 Al (×2)"}, "after": {"eV_against_the_top_on_the_structures_mesh": -0.4, "parting_Al1–O7_Å": 3.65, "bonded": "Al to 2 Al and 2 Rh; O to 1 Al (×2)"}}, "at_the_top": {"bonds_to_the_slab_Å": {"Al1–Rh(s)": [2.34, 2.79], "Al1–Al(s)": [2.89, 3.05], "O7–Al(s)": [2.0], "O15–Al(s)": [1.92]}, "own_bonds_Å": {"C2–C6": 1.49, "C6–O7": 1.31, "C6–C8": 1.4, "C8–C10": 1.41, "C10–C11": 1.49, "C10–O15": 1.29, "Al1–I16": 2.52}, "bader_charge_e": -0.1, "bader_charges_e": {"Al1": 1.61, "C2": 0.01, "C6": 0.69, "O7": -1.34, "C8": -0.03, "C10": 0.75, "C11": 0.0, "O15": -1.33, "I16": -0.71}, "work_function_eV": {"clean": 5.05, "with_it": 4.17}, "d_band_centre_of_the_bonded_atoms_when_clean_eV": -1.61, "largest_move_of_a_slab_atom_Å": 0.32, "wavenumbers_cm-1": "170i 19 28 47 60 73 81 98 105 123 125 142 168 183 194 274 360 417 436 487 524 621 625 803 917 928 993 1000 1004 1010 1171 1244 1311 1337 1342 1400 1403 1411 1421 1473 1520 2887 2894 2971 2977 3049 3051 3106"}}, "doubts": ["Some of these results are doubtful; see the notes after them."], "notes_on_the_results": {"doubts": ["Al(acac)I* has a pose 0.22 eV lower in rev-vdW-DF2 that counts as broken, though its Al–I distance is only 3.52 Å, so its energy depends on where a bond is taken to end."]}, "run_times": ["a search for a fragment's poses with the learned potential PET-MAD (80 atoms): 825 s on 16 vCPUs (AMD EPYC).", "a search for a step's saddles with the learned potential PET-MAD (80 atoms): 2,709 s on 16 vCPUs (AMD EPYC).", "rev-vdW-DF2 search for a saddle and its ends in our DFT code, with the learned potential PET-MAD choosing the steps, 2 runs (80 atoms): 459 to 3,483 s each on 16 vCPUs (AMD EPYC, Intel Xeon).", "rev-vdW-DF2 relaxation of a slab in our DFT code (64 atoms): 21 s on 16 vCPUs (AMD EPYC).", "rev-vdW-DF2 single point on a slab in our DFT code, with a search for lower electronic states, 3 runs (64 to 80 atoms): 12 to 210 s each on 16 vCPUs (AMD EPYC).", "r²SCAN+rVV10 single point on a slab in our DFT code, with a search for lower electronic states, 2 runs (64 to 80 atoms): 72 to 168 s each on 16 vCPUs (AMD EPYC).", "optB88-vdW single point on a slab in our DFT code, with a search for lower electronic states, 2 runs (64 to 80 atoms): 21 to 41 s each on 16 vCPUs (AMD EPYC).", "RPBE single point on a slab in our DFT code, with a search for lower electronic states, 2 runs (64 to 80 atoms): 18 to 78 s each on 16 vCPUs (AMD EPYC, Intel Xeon).", "searches for saddles and their ends with a learned potential, and not DFT (80 atoms): 8 s on one shared H100.", "rev-vdW-DF2 force constants of an adsorbate by finite differences in our DFT code, 3 runs (80 atoms): 360 to 677 s each on 16 vCPUs (AMD EPYC)."]}